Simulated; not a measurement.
{"formula": "RbClO3", "space_group": "R3m", "property": "the electronic and static permittivities, Born charges and optical vibrations at Γ", "method": {"name": "the dielectric response, starting from the crystal as relaxed in PBE0", "program": "our DFT code", "run_in": "PBE0", "as_run": ["Our DFT code calculated the response to a field and the vibrations at Γ by perturbation theory in PBE0, for the relaxed crystal."], "by_quantity": ["birefringence: PBE0, of the electrons alone, at long wavelengths; in size", "refractive index: PBE0, of the electrons alone, at long wavelengths"], "in_general": "Perturbation theory gives the electronic permittivity and, except in most magnets, the Born charges. Where it can't take the ground state's functional, another stands in. Harmonic vibrations give the ions' part. Against measurements, r²SCAN's electronic permittivity was typically 5% off (HSE06's 2%), at worst 31% high or 66% low, and the top frequency 3%. Across 120 crystals, r²SCAN's static permittivity was typically 4% off below 20, and 21% above. Our DFT code gives the electrons' response and force constants. A repeat uses VASP. Our own scripts take slopes where runs give only forces or Berry phases, impose symmetry and sum rules, find the modes, and apply Gonze and Lee's formulas."}, "notes": ["Our DFT code calculated the response to a field and the vibrations at Γ by perturbation theory in PBE0, for the relaxed crystal."], "structure": {"cell": {"a": 6.03, "c": 9.049}, "sites": [["Rb", "3a", 0, 0, 0], ["Cl", "3a", 0, 0, 0.4871], ["O", "9b", 0.1314, 0.8686, 0.4256]], "relaxed_in": "PBE0", "starting_structure": "a measured one from the Crystallography Open Database"}, "values": {"electronic_permittivity": 2.18, "static_permittivity": 5.5, "refractive_index": 1.478, "birefringence": 0.102, "lowest_optical_vibration_at_Γ_in_cm⁻¹": 73, "highest_vibration_at_Γ_without_the_longitudinal_shift_in_cm⁻¹": 1003, "highest_vibration_at_Γ_with_the_longitudinal_shift_in_cm⁻¹": 1073}, "notes_on_the_results": {"notes": ["Electronic permittivity ε∞, with the ions held: 2.28 in the plane of a and b and 1.98 along c, with a mean of 2.18. Well below the gap and above the vibrations, the mean gives a refractive index of 1.478, and the birefringence is 0.102, with the lower index for a field along c.", "Born charges in e, as means over directions: Rb +1.25, Cl +2.24 (principal values +1.02, +2.85 and +2.85), O −1.16 (principal values −2.06, −0.81 and −0.62). For a shift and a field along c they are +1.14, +1.02 and −0.72.", "Static permittivity, with the ions free and the cell held: 5.64 in the plane of a and b and 5.09 along c, with a mean of 5.46. Of the 3.27 that the ions add to the mean, 1.81 comes from the vibration at 90 cm⁻¹ (kinetic energy 49% Rb, 29% O and 22% Cl) and 1.00 from that at 73 cm⁻¹ (49% Rb, 29% O and 22% Cl). The polar vibrations' mean frequency, weighted by what each adds and taken over inverse squares, is 88 cm⁻¹.", "Optical vibrations at Γ, without the longitudinal shift, in cm⁻¹: 73*, 90* (×2), 93, 124* (×2), 493* (×2), 630*, 985*, 1003* (×2). Those marked * are infrared-active. The lowest one's kinetic energy is 49% Rb, 29% O and 22% Cl, and the highest one's 61% O and 39% Cl. With the field that a long polar wave brings, the highest frequency in any direction is 1073 cm⁻¹."]}, "run_times": {"this_calculation": ["Our DFT code, PBE0 DFPT Γ-point phonons with their ground state (5 atoms, 108 k-points): 2.9 min on 16 vCPUs (AMD EPYC).", "Our DFT code, PBE0 single point (5 atoms, 32 k-points): 10 s on 16 vCPUs (Intel Xeon).", "Our DFT code, PBE0 DFPT permittivity and Born charges with their ground state (5 atoms, 32 k-points): 19 s on 16 vCPUs (AMD EPYC).", "Together these used 54 vCPU-minutes."]}}